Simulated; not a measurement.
{"formula": "VCo", "space_group": "Pm-3m", "property": "orbital make-up of the electronic states", "method": {"name": "r²SCAN, with Löwdin's projections of the states", "program": "our DFT code", "known_error": "In our tests on 61 crystals, our DFT code and VASP agreed within 0.05 eV on a centre and 1 point on a share nine times in ten, but another choice of orbitals often changes a share by 10 to 60% of itself, and typically moves a centre by 0.1 eV, or by 0.3 for an early metal's d and 0.7 for a metal's p."}, "notes": ["Our DFT code projects the states on free atoms' orbitals, made orthogonal by Löwdin's method, and our own script averages over energy, so counts and shares are approximate.", "A shell's centre is the mean energy of the middle 80% of its filled states, over all its element's atoms, and its marks are the means around their 10% and 90% points. Its count includes its share of the bonds, so a formally empty shell has one too.", "Energies are from the Fermi level, and states are counted down to −12 eV, or −17 for V 3d. A shell may have gaps between its marks, so its centre is a mean and needn't be a level. Weight in a distant band can pull a mark far out, and the centre too.", "Densities of states are of both spins, and are converged to about 5%, except beside narrow peaks and in dips. Those at the Fermi level are averaged over about 0.1 eV, so beside a steep edge they take in its tail.", "The rest of the states lies in shells that aren't named, such as most elements' outer s, or in no orbital, as between the atoms. Most metals' empty p shells aren't projected on, so their neighbours' counts and shares take in part of that weight.", "The remaining notes are on the crystal's structure and ground state.", "r²SCAN can give a metal moments that are too large, or that the real one lacks, and can choose the wrong order."], "caution": "The crystal's structure or ground state is in some doubt; see the notes after the results.", "structure": {"cell": {"a": 2.889}, "sites": [["V", "1a", 0, 0, 0], ["Co", "1b", 0.5, 0.5, 0.5]], "relaxed_in": "r²SCAN", "starting_structure": "a calculated one from the Open Quantum Materials Database"}, "values": {"filled_shells": {"V 3d": {"electrons_per_atom": 4.0, "centre_eV": -2.1, "lower_mark_eV": -4.3, "upper_mark_eV": -0.5}, "Co 3d": {"electrons_per_atom": 7.7, "centre_eV": -2.71, "lower_mark_eV": -4.4, "upper_mark_eV": -1.2}}, "states_at_the_fermi_level_per_eV_per_atom": 0.42, "mean_states_per_eV_per_atom_in_ranges_from_the_fermi_level": {"−1.5 to 0 eV": 1.0, "−0.3 to 0 eV": 0.37, "0 to 0.3 eV": 0.72, "0 to 1.5 eV": 1.2}, "shares_at_the_fermi_level_percent": {"V 3d": 71, "Co 3d": 15, "the rest": 15}, "states_at_the_fermi_level_per_eV_per_atom_of_its_element": {"V 3d": 0.6, "Co 3d": 0.12}}, "ground_state": {"method": "r²SCAN", "program": "our DFT code", "energy_above_hull_meV_per_atom": 0, "magnetic_order": "ferromagnetic"}, "notes_on_the_results": {"notes": ["Within 1.5 eV of the Fermi level the density of states, per eV and atom and averaged over about 0.1 eV, is highest (2.78) at the upper end of that range. Within 1.5 eV of the Fermi level it is lowest (0.34) at −0.10 eV.", "The remaining notes are on the crystal's structure and ground state.", "The crystal's relaxation moved far from the starting structure.", "The crystal's relaxation began in space group P4/mmm with 2 atoms in the primitive cell, and ended within 0.03 Å of the higher symmetry of space group Pm-3m."]}, "run_times": {"this_property": ["Our DFT code, r²SCAN single point with density of states (2 atoms, 12×12×12 k-mesh, 23×23×23 k-mesh for the density of states, spin-polarised): 15 s on 4 vCPUs (Intel Xeon)."]}}